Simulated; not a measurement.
{"formula": "Rb2CaCdCl6", "space_group": "Fm-3m", "property": "effective masses", "method": {"name": "r²SCAN+rVV10 without spin–orbit coupling or phonons, as the bare bands' conductivity masses, averaged over each edge's carriers at 300 K", "program": "The DFT code and BoltzTraP2 26.3.1", "known_error": "In our tests against HSE06 with spin–orbit coupling, r²SCAN's mean masses were 8% off for the electrons of 12 semiconductors and 13% off for the holes of nine, which were mostly too light."}, "notes": ["The distance to the next band is the least at one k-point, among the states within 0.1 eV of the edge.", "Spin–orbit coupling splits a degenerate valence top, and in our tests on nine cubic crystals made the holes' density-of-states mass 1.8 times lighter.", "The remaining notes are on the crystal's structure and ground state.", "The gap of a halide in r²SCAN+rVV10 is typically 25 to 35% too narrow, by our tests."], "structure": {"cell": {"a": 10.505}, "sites": [["Rb", "8c", 0.25, 0.25, 0.25], ["Ca", "4a", 0, 0, 0], ["Cd", "4b", 0.5, 0.5, 0.5], ["Cl", "24e", 0.2535, 0, 0]], "relaxed_in": "r²SCAN+rVV10", "starting_structure": "a calculated one from the Alexandria database"}, "values": {"electron_mass_mₑ": 0.44, "electron_density_of_states_mass_mₑ": 0.43, "effective_density_of_conduction_states_at_300_K_per_cm3": 7.1e+18, "conduction_bottom_at": "Γ", "distance_to_the_next_conduction_band_eV": 1.23, "hole_mass_mₑ": 2.3, "hole_density_of_states_mass_mₑ": 8.8, "effective_density_of_valence_states_at_300_K_per_cm3": 6.6e+20, "valence_top_at": "Γ", "distance_to_the_next_valence_band_eV": 0.0}, "ground_state": {"method": "r²SCAN+rVV10", "program": "dft", "energy_above_hull_meV_per_atom": 24, "magnetic_order": "none"}, "notes_on_the_results": {"notes": ["Three bands meet at the valence top, to within 5 meV."]}, "run_times": {"this_property": ["r²SCAN+rVV10 single point with band energies, 2 runs (10 atoms, 3×3×3 k-mesh): 7 s (bands at 16 k-points) and 14 s (bands at 38 k-points) on 4 vCPUs (Intel Xeon).", "r²SCAN+rVV10 single point with band energies, 4 runs (10 atoms, 3×3×3 k-mesh): from 8 s (bands at 76 k-points) to 18 s (bands at 320 k-points) on 16 vCPUs (Intel Xeon), summing to 51 s.", "BoltzTraP2, band interpolation and Boltzmann transport (10 atoms, 7 bands, 353 irreducible k-points): 8 s on 4 vCPUs (AMD EPYC).", "Together these used 16 vCPU-minutes."]}}